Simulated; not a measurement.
{"formula": "CaMnTi8(PO4)12", "space_group": "R-3", "property": "effective masses", "method": {"name": "r²SCAN+U without spin–orbit coupling or phonons, as the bare bands' conductivity masses, averaged over each edge's carriers at 300 K", "program": "The DFT code and BoltzTraP2 26.3.1"}, "notes": ["A carrier's mass is the harmonic mean over directions.", "The distance to the next band is the least at one k-point, among the states within 0.1 eV of the edge.", "A density-of-states mass is that of one band with both spins which would hold as many carriers.", "The moments are held in their order, which a real crystal may have lost at 300 K. Another order, even of nearly the same energy, can halve or double a heavy mass.", "Values are capped at 50 mₑ. A heavier mass is only rough, and the interpolation's noise can make it far too light.", "The calculated cell is nearly 2 copies of a smaller one. That folds the bands, so the next band can be the same one, brought from another wavevector.", "These masses can depend strongly on the U, and with the same U two codes differed by a quarter in one of our tests. Real carriers in such a crystal may hop as small polarons, which are left out.", "The remaining notes are on the crystal's structure and ground state.", "In our tests on oxides of divalent Mn or Ni, the gap in r²SCAN with a U was mostly too narrow, by up to 1.8 eV.", "r²SCAN+U can choose the wrong magnetic order, or give one to a crystal that really has none."], "caution": "Some of these results are doubtful; see the notes after them.", "structure": {"cell": {"a": 8.506, "c": 42.999}, "sites": [["Ca", "3a", 0, 0, 0], ["Mn", "3b", 0, 0, 0.5], ["Ti", "6c", 0, 0, 0.075], ["Ti", "6c", 0, 0, 0.1826], ["Ti", "6c", 0, 0, 0.3205], ["Ti", "6c", 0, 0, 0.4276], ["P", "18f", 0.0037, 0.2871, 0.6253], ["P", "18f", 0.008, 0.2907, 0.1273], ["O", "18f", 0.0168, 0.1948, 0.0976], ["O", "18f", 0.0078, 0.8154, 0.405], ["O", "18f", -0.0037, 0.8186, 0.0438], ["O", "18f", 0.0153, 0.836, 0.5394], ["O", "18f", 0.0277, 0.1996, 0.1561], ["O", "18f", 0.0592, 0.2099, 0.6524], ["O", "18f", 0.0397, 0.2037, 0.7928], ["O", "18f", 0.0605, 0.213, 0.2966]], "relaxed_in": "r²SCAN+U (U = 1.7 eV on Mn and 1.4 eV on Ti)", "starting_structure": "a calculated one from the Materials Project"}, "values": {"electron_mass_mₑ": "over 50", "electron_masses_by_direction_mₑ": {"in the ab plane": "over 50", "along c": 39}, "electron_density_of_states_mass_mₑ": 18, "effective_density_of_conduction_states_at_300_K_per_cm3": 1.9e+21, "distance_to_the_next_conduction_band_of_its_spin_eV": 0.0, "distance_to_the_conduction_bottom_of_the_other_spin_eV": 0.02, "hole_mass_mₑ": "over 50", "hole_masses_by_direction_mₑ": {"in the ab plane": 36, "along c": "over 50"}, "hole_density_of_states_mass_mₑ": 10, "effective_density_of_valence_states_at_300_K_per_cm3": 8.5e+20, "distance_to_the_next_valence_band_of_its_spin_eV": 0.0, "distance_to_the_valence_top_of_the_other_spin_eV": 0.12}, "ground_state": {"method": "r²SCAN+U", "program": "dft", "energy_above_hull_meV_per_atom": 0, "magnetic_order": "ferromagnetic", "kind_of_order_is_decided_in_this_method": false}, "notes_on_the_results": {"notes": ["Electrons: 160 mₑ in the ab plane and 38.7 along c, with a harmonic mean of 78. Their density-of-states mass, that of one band with both spins which would hold as many carriers as all their valleys do, is 17.7 mₑ. At the edge's own wavevector, the next band of its spin lies 0.05 eV higher. Among the states within 0.1 eV of the edge, that vertical distance falls to zero. The other spin's edge lies about 0.02 eV higher.", "Holes: 35.8 mₑ in the ab plane and 560 along c, with a harmonic mean of 52. Their density-of-states mass, that of one band with both spins which would hold as many carriers as all their valleys do, is 10.5 mₑ. At the edge's own wavevector, the next band of its spin lies 0.04 eV lower. Among the states within 0.1 eV of the edge, that vertical distance falls to zero. The other spin's edge lies about 0.12 eV lower.", "A check of the slopes at some points suggests that the interpolation makes the holes about 9% too heavy.", "The remaining notes are on the crystal's structure and ground state.", "The magnetic order is undecided, since the lowest states are too close to rank with confidence. The spins lie 8.5 Å or more apart and hardly couple, so they would be paramagnetic at all but the lowest temperatures."], "on_the_method": {"known_error": "We have no test on magnets or on bands as narrow as its electrons' and holes', whose masses depend strongly on the functional and the U, and whose real carriers often hop as small polarons."}}, "run_times": {"this_property": ["r²SCAN+U single point with band energies, 7 runs (70 atoms, 50 k-points, spin-polarised): from 26 s (bands at 1 k-point) to 4.2 min (bands at 160 k-points) on 16 vCPUs, summing to 19 min.", "BoltzTraP2, band interpolation and Boltzmann transport (70 atoms, 50 bands, 53 irreducible k-points): 6 s on 4 vCPUs (AMD EPYC).", "Together these used 5.1 vCPU-hours."]}}